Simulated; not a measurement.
{"series": "CHCHCCHCH* + O* → CHCHCCHC* + OH*, on the clean faces of conductors", "what_changes": "the face", "about": "These values are gathered from the members' own records, and the series may have further members that aren't given here. A pair of members is compared in the methods that have both. The methods disagree on it if two put it in opposite orders, each by more than any stated margin, and it's otherwise too close to tell if one is within that margin. Signs are counted likewise. A percentage is null where the mean size is within the margin. Agreement between methods doesn't show that they're right.", "quantities": [{"quantity": "the reaction's energy, in eV", "methods_and_checks": ["Plane-wave PAW DFT. rev-vdW-DF2 made the structures and vibrations, from starts that learned potentials proposed, and r²SCAN+rVV10, optB88-vdW and RPBE are single points on those structures. optB88-vdW is close kin to rev-vdW-DF2, so their agreement shows little, and RPBE has no dispersion, so it binds large fragments too weakly. A star marks what is adsorbed. Each fragment is alone in its cell on a clean face, where a film that grows is crowded and rough. Energies are electronic, with no zero-point energy unless they say so. Against 9 binding energies of H, O and small molecules on Ru, Rh and Ir, derived from measurements, the mean absolute error was 0.33 eV (29% of the mean size) in rev-vdW-DF2, 0.49 (43%) in r²SCAN+rVV10, 0.33 (29%) in optB88-vdW and 0.29 (25%) in RPBE. In rev-vdW-DF2, all of them were too strong. RPBE's error is mostly that of NH₃ and two alkanes, which it binds too weakly or not at all. In rev-vdW-DF2, 7 differences between them of over 0.2 eV (0.61 on average) were 25% off, and 100% had the right sign. So rev-vdW-DF2 missed our pass mark (0.2 eV and 25%, with differences under 50% off and 85% right in sign). Trends between faces are barely tested. No measured case had a halogen, a precursor or a large ligand, or was on Mo or a compound."], "members": [{"member": "Ir(100)", "rev-vdW-DF2": 0.41, "r²SCAN+rVV10": 0.36, "optB88-vdW": 0.44, "RPBE": 0.42}, {"member": "Ni(111)", "rev-vdW-DF2": 0.32, "r²SCAN+rVV10": 0.17, "optB88-vdW": 0.33, "RPBE": 0.35}, {"member": "Rh(100)", "rev-vdW-DF2": 0.35, "r²SCAN+rVV10": 0.33, "optB88-vdW": 0.4, "RPBE": 0.26}], "agreement": {"margin": 0.05, "all methods but RPBE": {"on_each_member's_sign": {"agree": 3, "disagree": 0}, "on_each_pair's_order": {"agree": 1, "disagree": 0, "too_close_to_tell": 2}}, "all methods": {"on_each_member's_sign": {"agree": 3, "disagree": 0}, "on_each_pair's_order": {"agree": 1, "disagree": 1, "too_close_to_tell": 1}}, "r²SCAN+rVV10 against rev-vdW-DF2": {"on_each_member's_sign": {"agree": 3, "disagree": 0}, "on_each_pair's_order": {"agree": 1, "disagree": 0, "too_close_to_tell": 2}, "mean_difference": -0.0733, "mean_absolute_difference_as_percent_of_the_mean_size": 20.4, "mean_absolute_difference_in_changes_between_members_as_percent_of_their_mean_size": 144.4}, "optB88-vdW against rev-vdW-DF2": {"on_each_member's_sign": {"agree": 3, "disagree": 0}, "on_each_pair's_order": {"agree": 1, "disagree": 0, "too_close_to_tell": 2}, "mean_difference": 0.03, "mean_absolute_difference_as_percent_of_the_mean_size": 8.3, "mean_absolute_difference_in_changes_between_members_as_percent_of_their_mean_size": 44.4}, "RPBE against rev-vdW-DF2": {"on_each_member's_sign": {"agree": 3, "disagree": 0}, "on_each_pair's_order": {"agree": 2, "disagree": 0, "too_close_to_tell": 1}, "mean_difference": -0.0167, "mean_absolute_difference_as_percent_of_the_mean_size": 12.0, "mean_absolute_difference_in_changes_between_members_as_percent_of_their_mean_size": 133.3}}}, {"quantity": "the barrier, as the rise from the reactants to the highest of them, the top and the products, in eV", "methods_and_checks": ["Plane-wave PAW DFT. rev-vdW-DF2 made the structures and vibrations, from starts that learned potentials proposed, and r²SCAN+rVV10, optB88-vdW and RPBE are single points on those structures. optB88-vdW is close kin to rev-vdW-DF2, so their agreement shows little, and RPBE has no dispersion, so it binds large fragments too weakly. A star marks what is adsorbed. Each fragment is alone in its cell on a clean face, where a film that grows is crowded and rough. Energies are electronic, with no zero-point energy unless they say so. Against 15 barriers of small molecules on Ru, Rh, Ir and NiAl, derived from measurements (three are those of functionals that match molecular beams, one of them RPBE), the mean absolute error was 0.41 eV (46% of the mean size) in rev-vdW-DF2, 0.50 (55%) in r²SCAN+rVV10, 0.35 (39%) in optB88-vdW and 0.16 (18%) in RPBE. On average rev-vdW-DF2 put the 7 from the gas 0.56 eV (77%) too low, the 5 splittings on the surface 0.29 eV (31%) too low and the 3 recombinations 0.28 eV (22%) too high. In rev-vdW-DF2, 29 differences between them of over 0.2 eV (0.87 on average) were 58% off, and 86% had the right sign. So rev-vdW-DF2 missed our pass mark (0.2 eV and 25%, with differences under 50% off and 85% right in sign). RPBE met it. Trends between faces are barely tested. No measured case had a halogen, a precursor or a large ligand, or was on Mo or a silicide."], "members": [{"member": "Ir(100)", "note": "The minimum just before the top, with the reactants side by side, lies 0.24 eV below them apart, so the barrier from there is that much higher.", "rev-vdW-DF2": 0.65, "r²SCAN+rVV10": 0.68, "optB88-vdW": 0.71, "RPBE": 0.74}, {"member": "Ni(111)", "rev-vdW-DF2": 1.51, "r²SCAN+rVV10": 1.47, "optB88-vdW": 1.57, "RPBE": 1.58}, {"member": "Rh(100)", "rev-vdW-DF2": 0.76, "r²SCAN+rVV10": 0.85, "optB88-vdW": 0.81, "RPBE": 0.8}], "agreement": {"margin": 0.05, "all methods but RPBE": {"on_each_member's_sign": {"agree": 3, "disagree": 0}, "on_each_pair's_order": {"agree": 3, "disagree": 0}}, "all methods": {"on_each_member's_sign": {"agree": 3, "disagree": 0}, "on_each_pair's_order": {"agree": 3, "disagree": 0}}, "r²SCAN+rVV10 against rev-vdW-DF2": {"on_each_member's_sign": {"agree": 3, "disagree": 0}, "on_each_pair's_order": {"agree": 3, "disagree": 0}, "mean_difference": 0.0267, "mean_absolute_difference_as_percent_of_the_mean_size": 5.5, "mean_absolute_difference_in_changes_between_members_as_percent_of_their_mean_size": 15.1}, "optB88-vdW against rev-vdW-DF2": {"on_each_member's_sign": {"agree": 3, "disagree": 0}, "on_each_pair's_order": {"agree": 3, "disagree": 0}, "mean_difference": 0.0567, "mean_absolute_difference_as_percent_of_the_mean_size": 5.8, "mean_absolute_difference_in_changes_between_members_as_percent_of_their_mean_size": 1.2}, "RPBE against rev-vdW-DF2": {"on_each_member's_sign": {"agree": 3, "disagree": 0}, "on_each_pair's_order": {"agree": 3, "disagree": 0}, "mean_difference": 0.0667, "mean_absolute_difference_as_percent_of_the_mean_size": 6.8, "mean_absolute_difference_in_changes_between_members_as_percent_of_their_mean_size": 5.8}}}]}